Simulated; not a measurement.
{"step": "CN* → C* + N*", "face": "Ir(100)", "about": "Part of a network of reactions for the thermal atomic layer deposition of Ir on itself. The slab was cut from the crystal at rev-vdW-DF2's lattice (a = 3.859 Å), and is 7.7 Å thick, with its lowest 60% of atoms held. In rev-vdW-DF2 its surface energy is 22% above that of the lowest face that was tried, (111). In rev-vdW-DF2's tests of this slab with Cl, CO and an adatom, a finer k-mesh than the energies' moved an energy of adsorption by up to 0.009 eV (0.5%), a wider cell (where the site was the same) by 0.02 eV (0.9%), and more held layers by 0.06 eV (3.3%), where the percentages are of those energies' mean size. This face is as it was cut. A real clean Ir(100) takes on a denser, nearly hexagonal top layer, which many adsorbates undo, and which wasn't calculated.", "method": "Plane-wave PAW DFT in our DFT code. rev-vdW-DF2 made the structures and vibrations, from starts that learned potentials proposed, and r²SCAN+rVV10, optB88-vdW and RPBE are single points on those structures. optB88-vdW is close kin to rev-vdW-DF2, so their agreement shows little, and RPBE has no dispersion, so it binds large fragments too weakly. A star marks what is adsorbed. Each fragment is alone in its cell on a clean face, where a film that grows is crowded and rough. Energies are electronic, with no zero-point energy unless they say so. The slab is Ir80, with its lowest 48 atoms held, in a cell of 1.19 nm² by 22.5 Å, with a dipole correction. Its k-mesh is 2×2 shifted for structures and 3×3 shifted for energies, which are extrapolated from a Gaussian smearing of 0.2 eV. Each energy had a search for lower electronic states. rev-vdW-DF2's also tested for a magnet, and the other methods have spin only where it found one. Wavenumbers are with the slab held still, so by the reduced mass the stretch of a bond to one of its atoms is too low, by up to about half where that atom is much the lighter. Reactants and products are each at their lowest found, and apart, from runs that aren't among those timed here. Atoms count as bonded within 1.22 times the sum of their covalent radii plus 0.1 Å, and hollows of different stacking aren't told apart.", "search": "The learned potential PET-MAD began 18 scans and 40 guesses with the bonds half made, and refined the lowest, which it also tried at 24 other places. Another learned potential climbed from 32 copies of the lowest tops. DFT tried 1 of the lowest paths, and a lower one may exist. Moves between sites and conformers are taken to be faster than the step. One calculator jumped between all these structures, which is the likely cause of any warning on its trajectory's energy.", "known_errors": ["Against 15 barriers of small molecules on Ru, Rh, Ir and NiAl, derived from measurements (three are those of functionals that match molecular beams, one of them RPBE), the mean absolute error was 0.41 eV (46% of the mean size) in rev-vdW-DF2, 0.50 (55%) in r²SCAN+rVV10, 0.35 (39%) in optB88-vdW and 0.16 (18%) in RPBE. On average rev-vdW-DF2 put the 7 from the gas 0.56 eV (77%) too low, the 5 splittings on the surface 0.29 eV (31%) too low and the 3 recombinations 0.28 eV (22%) too high. In rev-vdW-DF2, 29 differences between them of over 0.2 eV (0.87 on average) were 58% off, and 86% had the right sign. So rev-vdW-DF2 missed our pass mark (0.2 eV and 25%, with differences under 50% off and 85% right in sign). RPBE met it. Trends between faces are barely tested. No measured case had a halogen, a precursor or a large ligand, or was on Mo or a silicide.", "A random 162 steps were searched again on PET-MAD alone, about three times as hard and from another seed. In rev-vdW-DF2 its top was over 0.1 eV lower (about 14% of a typical barrier) in 24, and that much higher in 11. Only 10 of the lower ones were converged saddles that lead to the products, and those were at most 0.5 eV lower.", "As a test of the program alone, VASP made r²SCAN+rVV10 single points on the same structures for 1099 steps of smaller fragments without spin. Its barriers differed from our DFT code's by a mean 0.004 eV (0.6% of their mean size), and by at most 0.03."], "outcome": "The top is a saddle that was converged on DFT's forces, with a negative curvature along its mode. DFT relaxations from its two sides gave the structures before and after it. Those could stop at 0.05 eV/Å, so either may be a shelf and no true minimum.", "top_above_the_reactants_eV": {"rev-vdW-DF2": 1.54, "r²SCAN+rVV10": 1.62, "optB88-vdW": 1.5, "RPBE": 1.52, "range": "0.12 eV, 8% of their mean size (0.12 eV without RPBE)"}, "reaction_energy_eV": {"rev-vdW-DF2": -0.03, "r²SCAN+rVV10": -0.06, "optB88-vdW": 0.06, "RPBE": -0.01, "range": "0.12 eV, of values near zero (0.12 eV without RPBE)", "signs": "differ"}, "rates": {"about": "By transition-state theory, at kT/h over the highest in free energy of the top and the two sides, with no tunnelling, diffusion or count of equivalent paths. Where two fragments meet, a constant is per site, and is to be multiplied by both coverages. The adsorbate's atoms vibrate harmonically on a rigid slab, with imaginary modes and those under 50 cm⁻¹ raised to that, which understates the entropy of what is loosely bound.", "°C": [200, 300, 400], "forward": {"rev-vdW-DF2_zero_point_change_to_the_top_eV": -0.05, "rev-vdW-DF2_prefactor_over_the_top_at_300_°C_per_s": "7.3e+12", "log10_rate_constant_per_s": {"rev-vdW-DF2": [-3.1, -0.3, 1.7], "r²SCAN+rVV10": [-4.0, -1.0, 1.1], "optB88-vdW": [-2.6, 0.1, 2.0], "RPBE": [-2.9, -0.1, 1.8], "range": [1.4, 1.1, 0.9], "range_without_RPBE": [1.4, 1.1, 0.9]}}, "backward": {"rev-vdW-DF2_zero_point_change_to_the_top_eV": 0.01, "rev-vdW-DF2_prefactor_over_the_top_at_300_°C_per_s": "3.5e+12", "log10_rate_constant_per_s": {"rev-vdW-DF2": [-4.4, -1.4, 0.6], "r²SCAN+rVV10": [-5.6, -2.4, -0.2], "optB88-vdW": [-2.9, -0.2, 1.7], "RPBE": [-3.9, -1.0, 1.0], "range": [2.7, 2.2, 1.9], "range_without_RPBE": [2.7, 2.2, 1.9]}}}, "in_rev-vdW-DF2": {"apart": {"CN*": "C to 2 Ir; N to 2 Ir", "C*": "C to 4 Ir", "N*": "N to 4 Ir"}, "along_the_path": {"before": {"eV_against_the_top_on_the_structures_mesh": -1.52, "parting_C1–N2_Å": 1.3, "bonded": "C to 2 Ir; N to 2 Ir"}, "top": {"eV_against_the_top_on_the_structures_mesh": 0.0, "parting_C1–N2_Å": 2.01, "bonded": "C to 2 Ir; N to 2 Ir"}, "after": {"eV_against_the_top_on_the_structures_mesh": -1.45, "parting_C1–N2_Å": 4.25, "bonded": "C to 4 Ir; N to 2 Ir"}}, "at_the_top": {"bonds_to_the_slab_Å": {"C1–Ir(s)": [1.88, 1.88], "N2–Ir(s)": [1.88, 1.88]}, "bader_charge_e": -0.9, "bader_charges_e": {"C1": -0.26, "N2": -0.64}, "work_function_eV": {"clean": 5.81, "with_it": 5.91}, "d_band_centre_of_the_bonded_atoms_when_clean_eV": -2.02, "largest_move_of_a_slab_atom_Å": 0.18, "wavenumbers_cm-1": "525i 217 514 537 593 595", "structure_Å": "C1 0.00 0.00 1.23; N2 0.00 2.00 1.32; Ir(s) -1.46 -0.48 0.14; Ir(s) 1.46 -0.48 0.14; Ir(s) -1.44 2.35 0.15; Ir(s) 1.44 2.35 0.15"}}, "run_times": ["a search for a fragment's poses with the learned potential PET-MAD (82 atoms): 170 s on 16 vCPUs (AMD EPYC).", "a search for a step's saddles with the learned potential PET-MAD (82 atoms): 713 s on 16 vCPUs (AMD EPYC).", "rev-vdW-DF2 search for a saddle and its ends in our DFT code, with the learned potential PET-MAD choosing the steps (82 atoms): 1,970 s on 16 vCPUs (Intel Xeon).", "rev-vdW-DF2 relaxation of a slab in our DFT code (80 atoms): 58 s on 16 vCPUs (Intel Xeon).", "rev-vdW-DF2 single point on a slab in our DFT code, with a search for lower electronic states, 3 runs (80 to 82 atoms): 42 to 414 s each on 16 vCPUs (AMD EPYC).", "r²SCAN+rVV10 single point on a slab in our DFT code, with a search for lower electronic states, 2 runs (80 to 82 atoms): 184 to 793 s each on 16 vCPUs (AMD EPYC, Intel Xeon).", "optB88-vdW single point on a slab in our DFT code, with a search for lower electronic states, 2 runs (80 to 82 atoms): 99 to 189 s each on 16 vCPUs (Intel Xeon).", "RPBE single point on a slab in our DFT code, with a search for lower electronic states, 2 runs (80 to 82 atoms): 54 to 84 s each on 16 vCPUs (AMD EPYC, Intel Xeon).", "searches for saddles and their ends with a learned potential, and not DFT (82 atoms): 6 s on one shared H100.", "rev-vdW-DF2 force constants of an adsorbate by finite differences in our DFT code (82 atoms): 360 s on 16 vCPUs (AMD EPYC)."]}